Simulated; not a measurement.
{"formula": "Dy3CuSiSe7", "space_group": "P6_3", "property": "large polarons", "method": {"name": "r²SCAN, by Fröhlich's model and Feynman's solution of it, from the band masses, the Born charges and the vibrations at Γ", "program": "our DFT code", "known_error": "In our tests on six simple semiconductors and halides, the electrons' coupling lay within 20% of the value that follows from measurements in five (listed by Devreese, arXiv:cond-mat/0004497) and was half of it in CuCl (whose measured phonon we took from memory), and holes, edges of d or f bands and compounds of Pb, Bi or Po weren't tested; none of those tests used our PAW files with 4f in the core."}, "notes": ["Spin–orbit coupling is left out. Where an edge is made of the levels of Se, other than s levels, it can change that carrier's mass severalfold, and the other values change with the mass.", "With 4f held in the core, the band edges are those of the other electrons, and the real crystal may have a 4f level between them.", "Masses are in electron masses, at the polar phonons' energy from each band edge, and α is the Fröhlich coupling. The model leaves out short-range forces, which can trap a carrier whatever its α.", "Here k is in the reciprocal vectors of the cell that is given.", "The remaining notes are on the crystal's structure and ground state.", "Dy is calculated as trivalent, with its 4f electrons held in the core, so their moment and levels are left out. Its PAW file is pslibrary's, regenerated with an added f projector that was set by agreement with VASP.", "r²SCAN puts Cu's and Ag's filled d levels too high, so such a compound's gap is typically 0.6 to 1.1 eV too narrow, and can close."], "values": {"electron_frohlich_coupling": 1.31, "electron_polaron_binding_meV": 29, "electron_polaron_mass_m_e": 0.82, "hole_frohlich_coupling": 1.57, "hole_polaron_binding_meV": 34, "hole_polaron_mass_m_e": 1.1, "mean_longitudinal_polar_phonon_meV": 22}, "structure": {"cell": {"a": 10.275, "c": 6.025}, "sites": [["Dy", "6c", 0.135, 0.3566, 0], ["Cu", "2a", 0, 0, 0.4453], ["Si", "2b", "1/3", "2/3", 0.5902], ["Se", "2b", "1/3", "2/3", 0.216], ["Se", "6c", 0.101, 0.2606, 0.4628], ["Se", "6c", 0.1006, 0.5778, 0.7431]], "relaxed_in": "r²SCAN", "starting_structure": "a calculated one from the Materials Project"}, "ground_state": {"method": "r²SCAN", "program": "our DFT code", "energy_above_hull_meV_per_atom": 0, "magnetic_order_without_4f_moments": "none"}, "notes_on_the_results": {"notes": ["ε∞ is 8.03 and ε₀ is 16.3, and 1/ε∞ − 1/ε₀, as a mean over directions, is 0.0631. The longitudinal polar modes that screen most lie between 13 and 50 meV. One mean stands for them only roughly.", "Electrons, at K: the conductivity mass is 0.65, and α uses ⟨√m⟩² = 0.65. Summed over the polar modes, α is 1.31, and with a mean phonon of 22 meV the length √(ħ/2mω) is 16.5 Å. The polaron is bound by 28.7 meV, and its mass is 0.82.", "Holes, at a point near k = (0, 0, 0.29): the conductivity mass is 0.81, and α uses ⟨√m⟩² = 0.91. Summed over the polar modes, α is 1.57, and with a mean phonon of 21 meV the length √(ħ/2mω) is 13.9 Å. The polaron is bound by 34.4 meV, and its mass is 1.1. With the band's anisotropy, the coupling is taken to add to the polaron's mass as α = 1.81 would in a round band. By direction and band, the masses run from about 0.57 to 2.8 or more, so one mass stands for them only roughly."]}, "run_times": {"this_property": ["Our DFT code, r²SCAN DFPT Γ-point phonons, permittivity and Born charges with their ground state (24 atoms, 45 k-points, 288-point k-mesh for the field's response in a reduced basis): 33 min on 16 vCPUs (AMD EPYC).", "Our DFT code, r²SCAN single point with band energies, 2 runs (24 atoms, 36 k-points): 33 s (bands at 64 k-points) and 35 s (bands at 71 k-points) on 16 vCPUs (AMD EPYC).", "Our DFT code, r²SCAN single point with band energies, 2 runs (24 atoms, 36 k-points, bands at 1 k-point): 18 to 20 s each on 4 vCPUs (AMD EPYC).", "Together these used 9.1 vCPU-hours."]}}